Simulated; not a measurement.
{"formula": "Cs2Pd3S4", "space_group": "Fmmm", "property": "lattice thermal conductivity", "of": {"temperature_K": 600}, "method": {"name": "the phonons' Boltzmann equation with three-phonon, four-phonon and isotope scattering, and wave-like tunnelling between branches, on forces from r²SCAN+rVV10", "program": "The DFT code, phono3py 4.13 and FourPhonon 1.3, with our own scripts for the force constants", "known_error": "In our test of r²SCAN near 300 K on 44 crystals that are bonded in three dimensions, it lay typically 13% above single crystals' measured values and 50% above polycrystals', and one in ten was off by a factor of 2."}, "notes": ["The conductivity is a mean over directions, for the perfect lattice as it is at 0 K, whether or not that survives to this temperature.", "The force constants were fitted to the forces in 132 randomly displaced supercells, with Born charges found by perturbation theory with r²SCAN.", "The strongest bonds set the cubic forces' share, which says little of a loosely held atom.", "The carriers' medians are weighted by the heat that each mode carries, and that of the free path needn't be the product of the other two. These medians follow whichever modes still carry the heat, so more scattering can raise them.", "The carriers' speed along a direction is only its part that way, and the figures that name no direction are of the mean.", "Branches are counted from the lowest at each wavevector.", "The phonons' mesh has 1,100 wavevectors, and a listed mode's share of the heat is that of all its equivalent wavevectors together. The modes nearest Γ also stand for the longer waves that the mesh misses, so their shares, and those of the lowest frequencies, depend on the mesh. The four-phonon rates are sampled at random, so the lifetime and share of a mode that is scattered mostly that way can be far off.", "Tunnelling between branches is in the conductivity, and is left out of the shares of the heat and of the medians.", "An element's sites are numbered in the order in which the structure lists them.", "Wavevectors q are in the reciprocal axes of the conventional cell.", "The remaining notes are on the crystal's structure and ground state.", "The gap in r²SCAN+rVV10 is typically 20 to 30% too narrow, by our tests."], "structure": {"cell": {"a": 6.281, "b": 10.658, "c": 13.931}, "sites": [["Cs", "8i", 0, 0, 0.3388], ["Pd", "4a", 0, 0, 0], ["Pd", "8e", 0.25, 0.25, 0], ["S", "16m", 0, 0.1681, 0.1096]], "relaxed_in": "r²SCAN+rVV10", "starting_structure": "a measured one from the Crystallography Open Database"}, "values": {"conductivity_W_per_m_K": 1.5, "conductivity_by_axis_W_per_m_K": {"a": 2.0, "b": 2.0, "c": 0.35}, "isotopically_pure_conductivity_W_per_m_K": 1.5, "conductivity_in_100_nm_grains_W_per_m_K": 1.3, "conductivity_by_axis_within_one_100_nm_grain_W_per_m_K": {"a": 1.9, "b": 1.8, "c": 0.29}, "frequency_below_which_heat_is_carried_in_100_nm_grains_cm-1": {"50%": 82, "90%": 143}, "percent_of_heat_by_the_lowest_three_branches_in_100_nm_grains": 43, "lattice_thermal_diffusivity_mm2_per_s": 0.93, "isochoric_heat_capacity_MJ_per_m3_K": 1.57, "heat_carriers": {"median_free_path_nm": 5.7, "median_speed_km_per_s": 1.7, "median_lifetime_ps": 3.6, "percent_of_heat_capacity_that_carries_half_the_heat": 6.3}, "heat_carriers_along_the_best_direction": {"median_speed_km_per_s": 1.5, "median_lifetime_ps": 3.4, "percent_of_heat_capacity_that_carries_half_the_heat": 4.1}, "heat_carriers_along_the_worst_direction": {"median_speed_km_per_s": 1.0, "median_lifetime_ps": 10.0, "percent_of_heat_capacity_that_carries_half_the_heat": 0.3}, "frequency_below_which_heat_is_carried_cm-1": {"50%": 63, "90%": 140}, "percent_of_heat_by_frequency_cm-1": {"0 to 20": 9, "20 to 40": 25, "40 to 60": 14, "60 to 80": 3, "80 to 100": 13, "100 to 120": 13, "120 to 140": 12, "140 to 160": 3, "160 to 180": 4, "over 180": 3}, "percent_of_heat_by_branch": {"1": 14, "2": 16, "3": 17, "4": 1, "5": 2, "6": 1, "7 to 27": 49}, "modes_that_carry_the_most_heat": [{"branch": 3, "at": "q = (1/11, 1/5, 1/5)", "equivalent_wavevectors": 8, "frequency_cm-1": 30, "speed_km_per_s": 3.2, "lifetime_ps": 10, "percent_of_heat": 1.5}, {"branch": 3, "at": "q = (0, 1/5, 0)", "equivalent_wavevectors": 2, "frequency_cm-1": 23, "speed_km_per_s": 3.6, "lifetime_ps": 20, "percent_of_heat": 1.4}, {"branch": 3, "at": "q = (1/11, 1/5, 0)", "equivalent_wavevectors": 4, "frequency_cm-1": 28, "speed_km_per_s": 3.4, "lifetime_ps": 14, "percent_of_heat": 1.4}, {"branch": 3, "at": "q = (1/11, 0, 1/5)", "equivalent_wavevectors": 4, "frequency_cm-1": 20, "speed_km_per_s": 3.2, "lifetime_ps": 16, "percent_of_heat": 1.2}, {"branch": 3, "at": "q = (1/11, 0, 0)", "equivalent_wavevectors": 2, "frequency_cm-1": 18, "speed_km_per_s": 3.6, "lifetime_ps": 23, "percent_of_heat": 1.1}, {"branch": 3, "at": "q = (0, 1/5, 1/5)", "equivalent_wavevectors": 4, "frequency_cm-1": 25, "speed_km_per_s": 3.3, "lifetime_ps": 12, "percent_of_heat": 1.1}, {"branch": 3, "at": "q = (0, 0, 1/5)", "equivalent_wavevectors": 2, "frequency_cm-1": 11, "speed_km_per_s": 2.3, "lifetime_ps": 46, "percent_of_heat": 1.0}, {"branch": 3, "at": "q = (2/11, 1/5, 1/5)", "equivalent_wavevectors": 8, "frequency_cm-1": 41, "speed_km_per_s": 2.9, "lifetime_ps": 8.2, "percent_of_heat": 0.8}], "heat_capacity_weighted_anharmonic_linewidth_percent_of_frequency": 2.9, "that_linewidth_without_four_phonon_scattering_percent": 1.6, "cubic_forces_at_classical_thermal_displacements_percent_of_harmonic": 28, "four_phonon_percent_of_heat_carrying_phonons_scattering": 21, "tunnelling_percent_of_conductivity": 7}, "ground_state": {"method": "r²SCAN+rVV10", "program": "dft", "energy_above_hull_meV_per_atom": 0, "magnetic_order": "none"}, "notes_on_the_results": {"notes": ["The conductivity would be 31% higher without four-phonon scattering, and 1% lower in the relaxation-time approximation.", "Our own correction for the longest sound waves, which phono3py's mesh samples poorly, gives 5% of the conductivity.", "The grains' walls are taken to scatter every phonon. The conductivity in grains includes 0.10 W/(m K) of tunnelling, which was calculated again with the walls' scattering added to the modes' widths. The values by axis within one grain include tunnelling.", "Tunnelling isn't calculated again for the mean values without four-phonon scattering and with one isotope of each element, but is held at 0.10 W/(m K).", "By the fitted force constants, the lowest optical mode at Γ is 54 cm⁻¹, moving the atoms mostly along b, with 100% of its kinetic energy on Cs; and the lowest mode of the waves that double the cell, at the zone-boundary point q = (0, 0, 1), is 22 cm⁻¹, moving the atoms mostly along b, with 43% of its kinetic energy on Pd (29% on Pd2 and 15% on Pd1), 40% on Cs and 16% on S. Under 40 cm⁻¹ the fit can be off by tens of cm⁻¹, and can hide a weak instability. A mode can be low because its atoms are heavy, so these shares needn't show which atom is held most loosely.", "A separate calculation of its harmonic spectrum, by frozen waves, found no imaginary mode at its own wavevectors.", "The remaining notes are on the crystal's structure and ground state.", "The crystal's relaxation began in space group C2/m with 9 atoms in the primitive cell, and ended within 0.03 Å of the higher symmetry of space group Fmmm."]}, "run_times": {"this_property": ["Drawing of randomly displaced supercells: 1 s on 4 vCPUs (AMD EPYC).", "r²SCAN+rVV10 single point, 128 runs: from 8 s (36 atoms, 6 k-points) to 20 s (45 atoms, 2×2×2 k-mesh) on 16 vCPUs (AMD EPYC), summing to 26 min.", "r²SCAN+rVV10 single point, 8 runs (27 atoms): from 16 s (2×2×2 k-mesh) to 22 s (9 k-points) on 4 vCPUs (AMD EPYC), summing to 2.6 min.", "r²SCAN DFPT permittivity and Born charges with their ground state (9 atoms, 63 k-points, 192-point k-mesh for the field's response in a reduced basis, 1,296-point k-mesh for the sum of the electric susceptibility): 3.2 min on 16 vCPUs (AMD EPYC).", "phono3py and FourPhonon, phonon Boltzmann transport with three-phonon scattering and randomly sampled four-phonon processes, after a fit of force constants to given forces (9 atoms, 1,100 three-phonon q-points): 5.2 min on 16 vCPUs (AMD EPYC).", "Together these used 9.3 vCPU-hours."]}}